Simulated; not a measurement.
{"title": "A matched pair for the selective deposition of HfO₂: Hf(NMe₂)₄, with SiMe₃(NMe₂) as the inhibitor, on W(110) and on fluorinated Al₂O₃", "precursor": "Hf(NMe₂)₄ [tetrakis(dimethylamido)hafnium]", "inhibitor": "SiMe₃(NMe₂) [(dimethylamino)trimethylsilane]", "co-reactant": "H₂O [water]", "series": ["Selective deposition: Hf(NMe₂)₄ [tetrakis(dimethylamido)hafnium], after SiMe₃(NMe₂) [(dimethylamino)trimethylsilane], on two surfaces. The first is bare W(110), and the second is each member in turn"], "method": "Plane-wave PAW DFT, on periodic slabs. Learned potentials quenched any glass and proposed the poses and paths, and r²SCAN+rVV10 refined the lowest, so it gives the structures, bond lengths and charges. The other functionals' energies are single points on those structures, with hybrids only where the slab has a gap. A lower pose or path may exist, and only a few sorts of first reaction were searched. On a layer those were up to three sorts at what is left of the surface, and one attack on the inhibitor.", "known_errors": "Such calculations failed our test of whether they predict a measured selectivity. A kinetic rule, which we fixed beforehand, turned their energies into a call of growth on one surface, on the other, or with no selectivity. It was right for 22 of 50 published cases (44%), where always saying “no selectivity” is right for 25. Of the 25 selective cases it got 6 and had 3 backwards, and it called 9 of the other 25 selective. Where all the functionals agreed it was right for 19 of 38. On 24 further cases it got 11, as does that same guess. This tests the slabs, the energies and that rule together, and says nothing of any one energy's accuracy. The simpler comparisons of rates that are given here weren't tested themselves, and neither they nor the methods' agreement should be read as a forecast of whether or where a film grows. Each surface is one small, ideal patch, which is taken to stay as it is. A rate is that of the most reactive site that was found, however scarce, so a face with few such sites can seem as reactive as one with many. Steps, grain boundaries, dirt, later reactions, the precursor's decomposition in the gas and the growth of nuclei are left out, so a ratio of first steps' rates isn't a film's selectivity. This method's transition states missed our check against measurements: r²SCAN+rVV10 put 18 of 19, mostly of small molecules on silicon and metals, lower against the gas than experiments do, and was off by 0.38 eV on average (76% of their mean size, or 3.7 decades in a rate at 250 °C), and rev-vdW-DF2 by 0.30 eV (59%). A second check judged r²SCAN+rVV10's mean errors by pass marks that we fixed beforehand. Its measurements are mostly of small molecules, and its desorptions mostly of weakly bound ones, near 200 K. The 55 free-energy barriers to desorption from metals were 22% off, mostly too high, which passes, but is no better than guessing one value for all (rev-vdW-DF2 was 30% off, mostly too low, and misses). Without Au and Ag r²SCAN+rVV10's error is 32%, which would miss. The 31 on bare oxides and graphite were 18% off, which passes (rev-vdW-DF2 was 29% off, and misses). The 20 prefactors of desorption were 1.5 decades off, mostly too high, which only just passes, but is no better than guessing one value for all. The 16 free-energy barriers to a first reaction on metals were 26% off, mostly too low, which misses (rev-vdW-DF2 was 26% off, mostly too low, and misses). The 14 free-energy barriers to a layer's decomposition on metals were 51% off, mostly too high, which misses, and is no better than guessing one value for all (rev-vdW-DF2 was 50% off, and misses). The worst was four times too high, in a perfect layer that left its fragments no free site, and 3 more layers gave no value. The 10 chances that a precursor reacts at a collision were 4.2 decades off, too high in 8, which misses, and is no better than guessing one value for all (rev-vdW-DF2 was 4.0 decades off, too high in 8, and misses). About half of those references are our estimates from the dose that saturates a face, whereas the calculation is for its best site. The 12 chances that H₂ or CH₄ reacts at a collision with a metal were 1.6 decades off, too high in 12, which passes (rev-vdW-DF2 was 1.0 decades off, too high in 10, and passes). The 43 full layers' densities were 27% off, which misses. On metals the outcome was right for 42 of 43 molecules that react on heating, and 18 of 27 that leave whole, which misses. Another 5 of its slowest cases hadn't ended. No rate was checked for a precursor of Mo, Ru or Hf, on a native oxide, or for any precursor on a layer. The fluorinated Al₂O₃ slab isn't in its lowest form. The values here count from the slab as it was prepared, unless they say otherwise.", "definitions": "Energies are electronic ones, in eV, with no zero-point term. A binding energy, a top and a reaction energy count from the surface and the molecule apart, and are negative where they lie lower. A reaction's top is its highest saddle, or what stands in for one, and its products may lie higher still. Its barrier is that top above the whole molecule's bound state, as it's given. No barrier was searched between that state and the gas or a path's start, so the desorption barrier is taken as the binding's size. A reaction's values are those of the site where its path was followed, and its product may lie lower at another. A table of the fastest reaction's rates takes each method's own fastest at each temperature. But on a layer each reaction's way in from the gas was followed too, and gives the top where it's the harder step. A layer's loss counts from the intact layer, with any co-reactant apart. It's that of one of the better-held molecules, so a weaker one may go sooner, and the last ones later. A method that has no value for it is given r²SCAN+rVV10's in the fates. Those and the uptakes are a freshly dosed layer's, before any co-reactant. A star marks what is bound to the surface, and ·H a molecule or ligand that has taken up a hydrogen.", "rates": {"about": "Rates are by transition-state theory, from each named method's energies on r²SCAN+rVV10's structures, with a value for each temperature. The spread is the range of the methods' logarithms. rev-vdW-DF2 and optB88-vdW are close kin, so their agreement shows little. Gases are ideal, with their translation, rigid rotation, symmetry number and spin. Calculated vibrations are r²SCAN+rVV10's harmonic ones, of the whole molecule and of the surface's light atoms that it engages. A small imaginary one counts as real, and any under 50 cm⁻¹ is raised to that. Estimated vibrations come from a rule of ours, which turns a gas's rigid motions into soft vibrations and is fitted to calculated ones, so their prefactors are only typical ones. On 919 calculated states, most of them outside that fit, it misses the free energy's thermal part by 12% on average (about 13-fold in a rate at 280 °C), and by far more with bulky ligands, so it's shifted to match a like calculated state where there is one. For a bulky precursor that is bonded or reacting on an insulator's layer, that shift instead comes from fits of ours to how tightly its structure is held, made on about 4,000 calculated states. With each face left out in turn, they miss those states' thermal part by 5% on average (about threefold in a rate at 250 °C). They're less sure in the most crowded states, and at a top that is no saddle. On a conductor's layer the same fits are used, and are less sure, since they were made on insulators. They're corrected there by half of their mean miss on the clean face, for that precursor or else for others. Every site is taken to cover 0.2 nm², to match the calculated one, to ignore its neighbours and to trap each molecule that strikes it while it's empty. Desorption follows from that by detailed balance. “At once” marks a constant over kT/h, about 10¹³ s⁻¹, where this theory fails and no spread is given. A reaction's rate is how fast an unreacted site is converted for good, if that were its only reaction. A product can fall back until its by-product leaves, or until a further step uses it up, which is assumed to take a second. Only the time that a site spends unreacted is counted, so a rate can exceed that step's. A layer's group that leaves as a molecule counts as lost only once it's in the gas. An H atom that splits off an arriving molecule on a metal is assumed not to return. The rate includes the wait for a molecule, so it can't exceed the collisions, and methods that all reach that limit may still differ on the barrier. Tunnelling, other conformers and a weakly bound molecule's free gliding are left out, so the spread isn't the whole error. These are single steps on an ideal face, and not rates of growth.", "celsius": [150, 250, 350], "pressures_Pa": {"precursor": 10, "inhibitor": 100, "co-reactant": 100}}, "surfaces": {"W(110)": {"is": "bare W(110)", "work_function_eV": {"r²SCAN+rVV10": 4.99}}, "fluorinated Al₂O₃": {"is": "amorphous Al₂O₃ with 7.2 F per nm²", "note": "This is one patch of 1.1 nm² of one glass, whose sites differ from each other and from other patches'.", "slab's_band_edges_from_the_vacuum_eV": {"r²SCAN+rVV10": {"highest_filled": -8.38, "lowest_empty": -3.87}, "HSE06-D3(BJ)": {"highest_filled": -9.28, "lowest_empty": -3.71}}}}, "precursor_on_the_clean_surfaces": {"W(110)": {"cell": "1.13 nm², 64 atoms before the gas, 3×3 k-points and 510 eV", "whole_molecule": {"held_by": "3 bonds between its Hf and the face's W and 3 bonds between its N and the face's W", "shortest_distances_Å": {"its Hf to the face's W": 2.97, "its N to the face's W": 2.3}, "its_most_stretched_bond": "Hf–N, by 7%", "bader_charge_of_the_bound_molecule_e": -0.37, "binding_energy_eV": {"r²SCAN+rVV10": -4.02, "rev-vdW-DF2": -3.41, "optB88-vdW": -3.36, "spread": "0.66 eV (16%)"}, "vibrations": "calculated", "desorption": {"log10_prefactor_per_second_at_250_C": 23.8, "log10_rate_constant_per_second": {"r²SCAN+rVV10": [-23.7, -14.6, -8.5], "rev-vdW-DF2": [-16.6, -8.8, -3.6], "optB88-vdW": [-15.9, -8.3, -3.2], "spread": [7.8, 6.3, 5.3]}}}, "fastest_reaction_by_r²SCAN+rVV10_at_250_C": {"equation": "Hf(NMe₂)₄ → C₈H₂₃HfN₄* + H*, by C–H scission", "sort": "scission of one of its C–H bonds", "lengths_at_its_top_Å": {"C–H, parting": 1.48}, "bader_charge_of_the_gas's_atoms_at_its_end_e": -1.24, "barrier_eV": {"r²SCAN+rVV10": 0.4, "rev-vdW-DF2": 0.37, "optB88-vdW": 0.44, "spread": "0.07 eV (18%)"}, "top_eV": {"r²SCAN+rVV10": -3.62, "rev-vdW-DF2": -3.04, "optB88-vdW": -2.92, "spread": "0.70 eV (19%)"}, "reaction_energy_eV": {"r²SCAN+rVV10": -4.89, "rev-vdW-DF2": -4.13, "optB88-vdW": -3.96, "spread": "0.93 eV (19%)"}, "vibrations": "calculated", "log10_prefactor_per_second_at_250_C": 13.2}, "log10_rate_of_the_fastest_reaction_per_site_per_second": {"r²SCAN+rVV10": [4.1, 4.1, 4.0], "rev-vdW-DF2": [4.1, 4.1, 4.0], "optB88-vdW": [4.1, 4.1, 4.0], "spread": [0.0, 0.0, 0.0]}, "other_reactions": [{"equation": "Hf(NMe₂)₄ → Hf(NMe₂)₃* + NMe₂*", "doubts": ["Some of these results are doubtful; see the notes after them."], "r²SCAN+rVV10": {"reaction_energy_eV": -4.24}, "notes_on_the_results": {"doubts": ["At 250 °C its product mostly falls back.", "One of its bonds parts where no saddle was located, so its saddle is that of another stage."]}}]}, "fluorinated Al₂O₃": "It isn't given here."}, "inhibitor_on_the_clean_surfaces": {"W(110)": {"cell": "1.13 nm², 64 atoms before the gas, 3×3 k-points and 510 eV", "whole_molecule": {"held_by": "1 bond between its N and the face's W", "shortest_distances_Å": {"its N to the face's W": 2.41}, "its_most_stretched_bond": "Si–N, by 6%", "bader_charge_of_the_bound_molecule_e": -0.08, "binding_energy_eV": {"r²SCAN+rVV10": -1.38, "rev-vdW-DF2": -1.11, "optB88-vdW": -1.14, "spread": "0.27 eV (20%)"}, "vibrations": "calculated", "desorption": {"log10_prefactor_per_second_at_250_C": 19.1, "log10_rate_constant_per_second": {"r²SCAN+rVV10": [3.1, 6.2, 8.3], "rev-vdW-DF2": [6.4, 8.8, 10.5], "optB88-vdW": [6.1, 8.6, 10.2], "spread": [3.3, 2.6, 2.2]}}}, "fastest_reaction_by_r²SCAN+rVV10_at_250_C": {"equation": "SiMe₃(NMe₂) → C₅H₁₄NSi* + H*, by C–H scission", "doubts": ["Some of these results are doubtful; see the notes after them."], "sort": "scission of one of its C–H bonds", "lengths_at_its_top_Å": {"C–H, parting": 1.39}, "bader_charge_of_the_gas's_atoms_at_its_end_e": -1.13, "barrier_eV": {"r²SCAN+rVV10": 0.32, "rev-vdW-DF2": 0.34, "optB88-vdW": 0.43, "spread": "0.11 eV (34%)"}, "top_eV": {"r²SCAN+rVV10": -1.06, "rev-vdW-DF2": -0.76, "optB88-vdW": -0.7, "spread": "0.36 eV (34%)"}, "reaction_energy_eV": {"r²SCAN+rVV10": -2.61, "rev-vdW-DF2": -2.16, "optB88-vdW": -2.03, "spread": "0.58 eV (22%)"}, "vibrations": "calculated", "log10_prefactor_per_second_at_250_C": 12.1, "notes_on_the_results": {"doubts": ["Its reaction energy is that of a lower form of the product, to which no way was calculated."]}}, "log10_rate_of_the_fastest_reaction_per_site_per_second": {"r²SCAN+rVV10": [5.4, 5.3, 5.3], "rev-vdW-DF2": [5.4, 5.3, 4.8], "optB88-vdW": [5.4, 5.2, 4.4], "spread": [0.0, 0.1, 0.9]}, "other_reactions": [{"equation": "SiMe₃(NMe₂) → SiMe₃* + NMe₂*", "doubts": ["Some of these results are doubtful; see the notes after them."], "r²SCAN+rVV10": {"reaction_energy_eV": -2.57}, "notes_on_the_results": {"doubts": ["No path was found.", "On its path the molecule comes near its periodic image, so the values include that contact."]}}]}, "fluorinated Al₂O₃": {"cell": "1.11 nm², 103 atoms before the gas, 1×1 k-points and 570 eV", "whole_molecule": {"held_by": "1 bond between its N and the face's Al", "shortest_distances_Å": {"its N to the face's Al": 2.02}, "its_most_stretched_bond": "Si–N, by 7%", "bader_charge_of_the_bound_molecule_e": 0.07, "binding_energy_eV": {"r²SCAN+rVV10": -1.91, "rev-vdW-DF2": -1.76, "optB88-vdW": -2.03, "ωB97M-V": -2.0}, "vibrations": "calculated", "desorption": {"log10_prefactor_per_second_at_250_C": 19.8, "log10_rate_constant_per_second": {"r²SCAN+rVV10": [-1.0, 3.0, 5.7], "rev-vdW-DF2": [0.7, 4.4, 6.8], "optB88-vdW": [-2.5, 1.8, 4.7], "HSE06-D3(BJ)": [-1.1, 2.9, 5.6], "ωB97M-V": [-2.1, 2.1, 4.9], "spread": [3.2, 2.6, 2.1]}}}, "fastest_reaction_by_r²SCAN+rVV10_at_250_C": {"equation": "F* + SiMe₃(NMe₂) → NMe₂* + SiMe₃F", "sort": "a swap of its NMe₂ for the face's F", "lengths_at_its_top_Å": {"Si–N, parting": 2.51, "Si–F, forming": 1.86, "N–Al, forming": 1.85}, "barrier_eV": {"r²SCAN+rVV10": 1.89, "rev-vdW-DF2": 1.8, "optB88-vdW": 1.82, "HSE06-D3(BJ)": 1.88, "ωB97M-V": 1.95, "spread": "0.15 eV (8%)"}, "top_eV": {"r²SCAN+rVV10": -0.02, "rev-vdW-DF2": 0.03, "optB88-vdW": -0.21, "HSE06-D3(BJ)": -0.03, "ωB97M-V": -0.05, "spread": "0.24 eV"}, "reaction_energy_with_the_by_product_in_the_gas_eV": {"r²SCAN+rVV10": 0.61, "rev-vdW-DF2": 0.54, "optB88-vdW": 0.5, "HSE06-D3(BJ)": 0.57, "ωB97M-V": 0.59, "spread": "0.11 eV (18%)"}, "desorption_barrier_of_the_by_product_eV": {"r²SCAN+rVV10": 0.98, "rev-vdW-DF2": 0.84, "optB88-vdW": 1.08, "HSE06-D3(BJ)": 1.02, "ωB97M-V": 1.02, "spread": "0.24 eV (24%)"}, "vibrations": "calculated", "log10_prefactor_per_second_at_250_C": 13.3}, "log10_rate_of_the_fastest_reaction_per_site_per_second": {"r²SCAN+rVV10": [-9.5, -4.7, -2.3], "rev-vdW-DF2": [-7.8, -3.8, -2.5], "optB88-vdW": [-9.6, -4.3, -1.3], "HSE06-D3(BJ)": [-9.3, -4.6, -2.2], "ωB97M-V": [-10.4, -5.3, -2.4], "spread": [2.6, 1.5, 1.2]}, "other_reactions": [{"equation": "SiMe₃(NMe₂) → SiMe₃* + NMe₂*", "doubts": ["Some of these results are doubtful; see the notes after them."], "r²SCAN+rVV10": {"reaction_energy_eV": -0.9}, "notes_on_the_results": {"doubts": ["At 250 °C its product mostly falls back.", "Its product is a neutral SiC₃H₉F with no bond to the face, which could desorb. That wasn't calculated, so its rate isn't that of anything's staying, and leaves out any escape before that product falls back."]}}]}}, "inhibitor_layers": {"W(110)": {"form": "a layer of SiC₅H₁₄N from SiMe₃(NMe₂), held by C–W and N–W bonds (SiMe₃(NMe₂) → SiC₅H₁₄N* + ½ H₂)", "molecules_in_the_cell": 3, "molecules_per_nm2": 2.0, "height_Å": 5.4, "bonds_to_the_face": {"Si–W": {"for_each_molecule": 0.3, "mean_Å": 3.18}, "C–W": {"for_each_molecule": 2.3, "mean_Å": 2.36}, "N–W": {"for_each_molecule": 1.0, "mean_Å": 2.4}}, "share_of_the_face_hidden_from_above": 0.84, "widest_opening_from_above_Å": 1.4, "widest_opening_with_one_missing_Å": 7.0, "energy_of_adding_the_first_eV": {"r²SCAN+rVV10": -1.63, "rev-vdW-DF2": -1.39, "optB88-vdW": -1.34, "spread": "0.29 eV (18%)"}, "loss_by_heat": {"equation": "C₅H₁₄NSi* → CH₂* + C₄H₁₂NSi*", "doubts": ["Only the scission of one of each molecule's Si–C bonds was searched. Its other bonds may part far sooner.", "Some of these results are doubtful; see the notes after them."], "top_eV": {"r²SCAN+rVV10": 0.15, "rev-vdW-DF2": 0.16, "optB88-vdW": 0.23, "spread": "0.08 eV (53%)"}, "reaction_energy_eV": {"r²SCAN+rVV10": -0.3, "rev-vdW-DF2": -0.24, "optB88-vdW": -0.12, "spread": "0.18 eV (60%)"}, "vibrations": "calculated and estimated", "log10_rate_of_crossing_its_top_per_molecule_per_second": {"r²SCAN+rVV10": [10.7, 11.0, 11.3], "rev-vdW-DF2": [10.5, 10.9, 11.1], "optB88-vdW": [9.7, 10.2, 10.6], "spread": [1.0, 0.8, 0.7]}, "notes_on_the_results": {"doubts": ["By r²SCAN+rVV10 at 250 °C its product mostly falls back, so its rate of crossing is an upper limit on its decomposing by this path.", "In C₅H₁₄NSi* → CH₂* + C₄H₁₂NSi* nothing was followed to the gas. Its products lie where the path ended, which may be far above their lowest places. So the molecule may decompose nearly as fast as it crosses that top."]}}, "loss_by_H₂O": {"equation": "C₅H₁₄NSi* + H₂O → SiMe₃(NMe₂) + OH*", "doubts": ["Some of these results are doubtful; see the notes after them."], "top_eV": {"r²SCAN+rVV10": 0.29, "rev-vdW-DF2": 0.3, "optB88-vdW": 0.22, "spread": "0.08 eV (28%)"}, "reaction_energy_with_the_by_product_in_the_gas_eV": {"r²SCAN+rVV10": 0.43, "rev-vdW-DF2": 0.32, "optB88-vdW": 0.3, "spread": "0.13 eV (30%)"}, "the_same_with_the_product_settled_to_a_lower_form_which_the_rates_do_not_use_eV": {"r²SCAN+rVV10": 0.1, "rev-vdW-DF2": 0.02, "optB88-vdW": 0.02, "spread": "0.08 eV (80%)"}, "vibrations": "calculated", "log10_rate_per_molecule_per_second": {"r²SCAN+rVV10": [-1.4, -0.8, -0.4], "rev-vdW-DF2": [-1.6, -1.0, -0.5], "optB88-vdW": [-0.6, -0.1, 0.2], "spread": [1.0, 0.9, 0.7]}, "notes_on_the_results": {"doubts": ["The layer is crowded, in that its weakest molecule gains 0.3 eV less than a lone one in r²SCAN+rVV10. Any one molecule's loss can relieve that, so a fast loss may only thin the layer."]}}}, "fluorinated Al₂O₃": {"form": "a layer of whole SiMe₃(NMe₂) molecules (SiMe₃(NMe₂) → SiMe₃(NMe₂)*)", "doubts": ["Some of these results are doubtful; see the notes after them."], "molecules_in_the_cell": 1, "molecules_per_nm2": 0.9, "height_Å": 4.0, "bonds_to_the_face": {"N–Al": {"for_each_molecule": 1.0, "mean_Å": 2.02}}, "share_of_the_face_hidden_from_above": 0.39, "widest_opening_from_above_Å": 6.6, "energy_of_adding_the_first_eV": {"r²SCAN+rVV10": -1.9, "rev-vdW-DF2": -1.76, "optB88-vdW": -2.03, "ωB97M-V": -2.0}, "notes_on_the_results": {"doubts": ["The layer that we call full hides 39% of the face, not counting the face's own groups, and has an opening 6.6 Å wide. One more molecule can be added, and only our criterion on its energy stops the layer there."]}}}, "precursor_on_a_full_layer": {"fluorinated Al₂O₃": {"note": "These take the layer as given, though r²SCAN+rVV10 doesn't show it to stay at 250 or 350 °C.", "cell": "1.11 nm², with 125 atoms in the slab and its layer, 1×1 k-points and a cutoff of 570 eV", "doubts": ["Some of these results are doubtful; see the notes after them."], "whole_molecule": {"held_by": "bonding of its Hf to the face's F", "shortest_distances_Å": {"its Hf to the face's F": 2.34}, "height_of_its_Hf_above_the_undisturbed_layer's_highest_heavy_atom_Å": -1.1, "bader_charge_of_the_bound_molecule_e": 0.03, "binding_energy_eV": {"r²SCAN+rVV10": -1.16, "rev-vdW-DF2": -0.84, "optB88-vdW": -1.34, "HSE06-D3(BJ)": -1.08, "spread": "0.50 eV (43%)"}, "vibrations": "estimated", "desorption": {"log10_prefactor_per_second_at_250_C": 22.1, "log10_rate_constant_per_second": {"r²SCAN+rVV10": [9.3, 11.8, "at once"], "rev-vdW-DF2": ["at once", "at once", "at once"], "optB88-vdW": [7.1, 10.0, 11.9], "HSE06-D3(BJ)": [10.3, 12.5, "at once"]}}}, "fastest_reaction_by_r²SCAN+rVV10_at_250_C": {"equation": "Hf(NMe₂)₄ → Hf(NMe₂)₃* + NMe₂*", "doubts": ["Some of these results are doubtful; see the notes after them."], "sort": "scission of its Hf–NMe₂ bond", "vibrations": "estimated", "notes_on_the_results": {"doubts": ["A constrained structure stands in for its transition state, so its rate is rough. By r²SCAN+rVV10 at 250 °C its product mostly falls back, so its rate rests on the assumed further step, and would be higher if that is quicker.", "No top was located before its product, and none is given. A constrained structure beyond that product stands in for one in its rates, which would be about the same without it.", "Other bonds changed too, or an inhibitor was pushed up, and the energies include that."]}}, "log10_rate_of_the_fastest_reaction_per_site_per_second": {"r²SCAN+rVV10": [2.4, -1.8, -4.6], "rev-vdW-DF2": [-0.9, -4.5, -6.8], "optB88-vdW": [4.1, 0.2, -2.9], "HSE06-D3(BJ)": [1.7, -2.3, -5.1], "spread": [5.0, 4.7, 3.9]}, "notes_on_the_results": {"doubts": ["The bound precursor comes within 2.8 Å of its periodic image, so its energy includes that contact.", "Other bonds changed too, or an inhibitor was pushed up, and the energies include that."]}}}, "precursor_on_a_layer_with_one_molecule_missing": {"W(110)": {"note": "These take the layer as given, though r²SCAN+rVV10 doesn't show it to stay at 150 or 250 or 350 °C.", "cell": "1.48 nm², with 126 atoms in the slab and its layer, 2×2 k-points and a cutoff of 510 eV", "not_searched": ["No further reaction was searched, since in the learned potential the precursor reacts freely with the face itself."], "whole_molecule": {"held_by": "bonding of its Hf to the face's W and bonding of its N to the face's W", "shortest_distances_Å": {"its Hf to the face's W": 2.97}, "height_of_its_Hf_above_the_undisturbed_layer's_highest_heavy_atom_Å": -2.2, "bader_charge_of_the_bound_molecule_e": -0.47, "binding_energy_eV": {"r²SCAN+rVV10": -2.35, "rev-vdW-DF2": -1.78, "optB88-vdW": -1.86, "spread": "0.57 eV (24%)"}, "vibrations": "estimated", "desorption": {"log10_prefactor_per_second_at_250_C": 25.2, "log10_rate_constant_per_second": {"r²SCAN+rVV10": [-2.1, 3.1, 6.6], "rev-vdW-DF2": [4.7, 8.7, 11.3], "optB88-vdW": [3.8, 7.9, 10.7], "spread": [6.8, 5.6, 4.7]}}}, "fastest_reaction_by_r²SCAN+rVV10_at_250_C": {"equation": "Hf(NMe₂)₄ → C₈H₂₃HfN₄* + H*, by C–H scission", "doubts": ["Some of these results are doubtful; see the notes after them."], "sort": "scission of one of its C–H bonds", "lengths_at_its_top_Å": {"C–H, parting": 1.37}, "barrier_eV": {"r²SCAN+rVV10": 0.35, "rev-vdW-DF2": 0.31, "optB88-vdW": 0.34, "spread": "0.04 eV (11%)"}, "top_eV": {"r²SCAN+rVV10": -2.0, "rev-vdW-DF2": -1.47, "optB88-vdW": -1.52, "spread": "0.53 eV (26%)"}, "vibrations": "estimated", "log10_prefactor_per_second_at_250_C": 13.7, "notes_on_the_results": {"doubts": ["Its saddle wasn't followed down to the reactants and the products."]}}, "log10_rate_of_the_fastest_reaction_per_site_per_second": {"r²SCAN+rVV10": [4.1, 4.1, 4.0], "rev-vdW-DF2": [4.1, 4.1, 3.8], "optB88-vdW": [4.1, 4.1, 4.0], "spread": [0.0, 0.0, 0.2]}}, "fluorinated Al₂O₃": "The cell holds one molecule, so this is the clean surface."}, "comparison": {"about": "These are calculated steps on ideal slabs, and no forecast of whether or where a film grows, even where the methods agree. A rule that we built on such steps called 22 of 50 published cases of selective deposition rightly (44%), where always saying “no selectivity” gets 25. What follows comes from the same states as the rates above. The precursor's uptake is how often an empty site gains it for at least a second. Where the bound molecule stays that long, every collision is assumed to count, less any that a calculated saddle before that state turns back. Otherwise it's the collisions times the chance of its likeliest reaction that leaves its central atom there. It has a range where a product can fall back or carry that atom off, or where the whole molecule, if it ignored its neighbours, would fill most sites but leaves within a second, as the further step that uses that state up takes a second or no time. Where r²SCAN+rVV10 has a by-product leave within that second, its calculated exit is the further step, and gives no range. By our own criterion the inhibitor stays where a lone molecule takes the layer's form within 100 s at 100 Pa, and then can't return to the gas within a second. A form that loses an H to a metal, or an acidic one to a bare metallic nitride's N or a metal's adsorbed O (whose hop to the metal is assumed), stays instead unless it's over 0.2 eV uphill in free energy, with that H adsorbed or gone as H₂ at 0.1 Pa, and always where we lack the H's energy. The layer is then taken to be complete, unless heat removes one of its molecules, or takes one over the top of a scission on a metal (other than a β hydrogen's), within a second, which may only thin it, and the precursor then has no rate. Nor has it where a form that wouldn't last crosses such a top, or loses one of two fragments other than H, sooner than it returns to the gas. Otherwise, where no form stays the surface is taken to be clean, though a few molecules may still break there, and where only another form does, whose layer wasn't calculated, the precursor has no rate. A layer is full by our own cut-off on what a further molecule gains, and a missing molecule's site is as it was before the inhibitor came. Further bonds, cross-links and reactions of a molecule's leftover ligands are left out, and only a few sorts of loss were searched. A form that has given off a by-product is assumed not to return, though on a hydroxylated oxide it might, by taking a neighbouring OH's proton.", "the_inhibitor's_fate": {"W(110)": {"note": "These leave out a possible way of decomposing, which wasn't searched.", "r²SCAN+rVV10": ["thins or decomposes", "thins or decomposes", "thins or decomposes"], "rev-vdW-DF2": ["thins or decomposes", "thins or decomposes", "thins or decomposes"], "optB88-vdW": ["thins or decomposes", "thins or decomposes", "thins or decomposes"]}, "fluorinated Al₂O₃": {"r²SCAN+rVV10": ["stays", "reacts too slowly to stay", "reacts too slowly to stay"], "rev-vdW-DF2": ["reacts too slowly to stay", "reacts too slowly to stay", "reacts too slowly to stay"], "optB88-vdW": ["stays", "reacts too slowly to stay", "stays in another form"], "HSE06-D3(BJ)": ["stays", "reacts too slowly to stay", "reacts too slowly to stay"], "ωB97M-V": ["stays", "reacts too slowly to stay", "reacts too slowly to stay"]}}, "at_250_C": {"the inhibitor": "By r²SCAN+rVV10, on W(110) the inhibitor thins or decomposes, and on fluorinated Al₂O₃ it reacts too slowly to stay. On W(110) heat breaks up a better-held molecule of the layer in very roughly 10^-11 s (C₅H₁₄NSi* → CH₂* + C₄H₁₂NSi*, -0.3 eV), though its fragments may rejoin. What that leaves can differ from the calculated gap. On W(110) H₂O removes a better-held molecule of the layer in about 10^1 s (C₅H₁₄NSi* + H₂O → SiMe₃(NMe₂) + OH*, +0.4 eV), which may only thin it, as it's crowded. What that leaves can differ from the calculated gap. On fluorinated Al₂O₃ the inhibitor would react in about 10^4.7 s, so a longer dose or a slightly lower barrier would leave some of it."}}, "run_times": {"about": "Measured hours of all the calculations that this pair draws on, most of which other records share. A card is a GPU.", "programs": ["dft", "dft", "PET-MAD-S 1.6.0", "simple-dftd3 1.7"], "r²SCAN+rVV10": {"core_hours": 1402.85}, "rev-vdW-DF2": {"core_hours": 105.83}, "optB88-vdW": {"core_hours": 114.68}, "HSE06-D3(BJ)": {"core_hours": 25.06, "card_hours": 0.01}, "ωB97M-V": {"core_hours": 43.69, "card_hours": 0.01}, "searches, and other runs": {"core_hours": 387.35, "card_hours": 0.2}}}